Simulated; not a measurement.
{"formula": "As2S3", "space_group": "P2_1/c", "property": "relaxed structure and ground state", "method": {"name": "optB88-vdW", "program": "VASP 6.6.1", "in_general": "The crystal is relaxed with density functional theory in VASP, a plane-wave PAW code, using optB88-vdW, a nonlocal van der Waals functional, with spin. DFT starts from a learned potential's guess (PET-MAD or PET-OMat) where that lies near the starting structure, and from the starting structure too where the guess goes far. A few collinear magnetic orders are tried wherever a moment survives, and the relaxation keeps the starting symmetry unless such an order lowers it. All this is at 0 K, for perfectly ordered crystals, without zero-point energy, spin–orbit coupling or a Hubbard U. VASP gives the energies, forces and stresses, and our own optimiser moves the atoms and the cell, with the stress corrected for the finite cutoff."}, "values": {"volume_Å3_per_atom": 23.76, "density_g_per_cm3": 3.44, "formation_energy_eV_per_atom": -0.172, "band_gap_eV": 1.67, "least_direct_gap_eV": 1.94, "magnetic_order": "none"}, "structure": {"cell": {"a": 4.229, "b": 9.655, "c": 12.352, "beta": 109.59}, "sites": [["As", "4e", 0.1035, 0.3095, 0.2361], ["As", "4e", 0.3797, 0.178, 0.0138], ["S", "4e", 0.0656, 0.7063, 0.1211], ["S", "4e", 0.1634, 0.1005, 0.1537], ["S", "4e", 0.3922, 0.6192, 0.8998]], "relaxed_in": "optB88-vdW", "starting_structure": "a measured one from the Crystallography Open Database", "before_relaxation": {"space_group": "P2_1/c", "cell": {"a": 4.256, "b": 9.577, "c": 12.191, "beta": 109.75}, "sites": [["As", "4e", 0.098, 0.3083, 0.2353], ["As", "4e", 0.374, 0.1788, 0.0132], ["S", "4e", 0.0634, 0.7065, 0.1223], ["S", "4e", 0.1627, 0.1028, 0.1526], ["S", "4e", 0.3934, 0.6213, 0.9015]]}}, "measured": ["Measured at an unlisted temperature: a = 4.256 Å, b = 9.577 Å, c = 12.191 Å and β = 109.75° (Mullen and Nowacki, Zeitschrift für Kristallographie 136, 48, 1972; COD 9008211). The relaxed volume is 1.6% larger. In the measured cell, the relaxed fractional coordinates put every atom within 0.03 Å of its measured place."], "notes_on_the_results": {"notes": ["Relaxed As₂S₃: space group P2_1/c, 20 atoms in the primitive cell, 23.76 Å³ per atom, 3.44 g/cm³", "Neighbours: As1 has 3 S (2 at 2.31 and 1 at 2.34 Å) [AsS₃ trigonal pyramid]. As2 has 3 S (1 at 2.28, 1 at 2.33 and 1 at 2.34 Å) [AsS₃ trigonal pyramid]. S1 has 2 As at 2.34 Å (88° apart). S2 has 2 As at 2.31 and 2.33 Å (100° apart). S3 has 2 As at 2.28 and 2.31 Å (103° apart).", "The strongest bonds, judged by their lengths, form layers, and the shortest contact between those is S–S at 3.28 Å.", "DFT ends in this structure both from the starting structure and from a learned potential's guess.", "Formation energy: −0.172 eV per atom, from grey As (space group R-3m) and orthorhombic S₈ (space group Fddd).", "Magnetism: no moments survive from a start with parallel spins.", "Band gap (optB88-vdW): 1.67 eV, indirect, from the zone-boundary point k = (0.5, 0, 0) to a point near k = (0.08, 0.29, −0.33). The least direct gap is 1.94 eV, at Γ. Here k is in the reciprocal axes of the conventional cell."]}, "run_times": {"this_calculation": ["VASP, optB88-vdW single point, 2 runs (20 atoms, spin-polarised, light settings): 71 s (12 k-points) and 75 s (8 k-points) on 32 vCPUs (AMD EPYC).", "The learned potential PET-OMat, finite-difference Hessian to precondition DFT's relaxation, 4 runs (20 atoms): 8 to 11 s each on 4 vCPUs (AMD EPYC), summing to 38 s.", "VASP, optB88-vdW relaxation, 4 runs (20 atoms): from 2.1 min (8 k-points, 4 steps) to 6.1 min (8 k-points, 9 steps) on 32 vCPUs, summing to 15 min.", "VASP, optB88-vdW single point with band energies (20 atoms, 20 k-points, bands at 146 k-points): 5.1 min on 32 vCPUs (AMD EPYC).", "Together these used 12 vCPU-hours."]}}